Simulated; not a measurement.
{"formula": "Zr3Ni2PtAl3", "space_group": "P-62m", "property": "plasma frequency and Fermi velocity", "method": {"name": "r²SCAN", "program": "The DFT code and BoltzTraP2 26.3.1", "known_error": "In our tests on 28 metals, its plasma frequencies missed the measured ones by 13% in the median and were mostly too high, most of all in the magnets Fe and FeSn, at 1.7 and 2.6 times the measured."}, "notes": ["BoltzTraP2 interpolated the bands from 288 irreducible k-points. The sums over the Fermi surface are at 300 K, without spin–orbit coupling. The plasma frequency is Drude's, unscreened. All electrons are taken to have one mean free path λ, which isn't calculated. Correlations that make electrons heavier are left out."], "values": {"plasma_frequency_eV": 3.24, "rms_fermi_velocity_1e5_m_per_s": 2.95, "resistivity_times_mean_free_path_1e-16_ohm_m2": 15.4, "lowest_plasma_frequency_eV": 2.5, "highest_plasma_frequency_eV": 4.36, "resistivity_times_mean_free_path_along_best_axis_1e-16_ohm_m2": 8.88, "resistivity_times_mean_free_path_along_worst_axis_1e-16_ohm_m2": 24.5}, "structure": {"cell": {"a": 6.614, "c": 3.925}, "sites": [["Zr", "3f", 0.4237, 0, 0], ["Ni", "2d", "1/3", "2/3", 0.5], ["Pt", "1a", 0, 0, 0], ["Al", "3g", 0.7475, 0, 0.5]], "relaxed_in": "r²SCAN", "starting_structure": "a calculated one from the Open Quantum Materials Database"}, "ground_state": {"method": "r²SCAN", "program": "dft", "energy_above_hull_meV_per_atom": 26, "magnetic_order": "none"}, "notes_on_the_results": {"notes": ["The plasma frequency is 2.50 eV in the ab plane and 4.36 along c, with a root mean square of 3.24. On their own k-mesh, these sums have 0.76 states per eV and atom at the Fermi level.", "The resistivity times λ is 24.5 × 10⁻¹⁶ Ω m² in the ab plane and 8.88 along c, with a harmonic mean of 15.4."]}, "run_times": {"this_property": ["r²SCAN single point with band energies, 2 runs (9 atoms, 360 k-points): 17 s (bands at 56 k-points) and 22 s (bands at 126 k-points) on 4 vCPUs (AMD EPYC).", "r²SCAN single point with band energies, 3 runs (9 atoms, 360 k-points): from 12 s (bands at 288 k-points) to 16 s (bands at 320 k-points) on 16 vCPUs (AMD EPYC), summing to 43 s.", "BoltzTraP2, band interpolation and Boltzmann transport, 3 runs (9 atoms, 6 bands): from 4 s (56 irreducible k-points) to 4 s (288 irreducible k-points) on 4 vCPUs (AMD EPYC), summing to 12 s.", "Together these used 15 vCPU-minutes."]}}